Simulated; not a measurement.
{"formula": "In3GaO6", "space_group": "Ia-3", "property": "point defect", "of": {"defect": "Sn on In's site"}, "method": {"name": "HSE06 supercell at one k-point, with the atoms held where r²SCAN left them after a search in PBEsol, and corrected for its size", "program": "VASP 6.6.1, with our DFT code for the band gap and the permittivities, and pydefect 0.10.1 for the correction", "known_error": "Twenty donors' levels were 0.13 eV from measured ones on average, but the eight deeper than 0.1 eV were 0.3 off and the worst 1.2."}, "notes": ["Charges from +1 to −1 were calculated, in a supercell of 80 atoms whose images lie 9.9 Å apart. There, at one mean-value k-point, away from Γ, VASP relaxed eight defect structures with PBEsol, and then, with r²SCAN, the best at each charge that the defect held. A relaxation stops, often at its first step in the second functional, once it is predicted to gain under 4 meV more in the first or 8 meV in the second, and that gain is counted. One that runs out of steps may have up to 50 meV left. The size correction (after Kumagai and Oba) uses a static permittivity of 11.2.", "A DX centre isn't ruled out, since the search has missed that deep state of charge −1 in other such donors. Only the nearest neighbours are listed, so longer bonds may be left out.", "The remaining notes are on the crystal's structure and ground state.", "The gap of an oxide of Zn, Cd, In or tetravalent Sn in r²SCAN is often half the real one."], "caution": "Some of these results are doubtful; see the notes after them.", "values": {"host_band_gap_eV": 2.75, "stable_charges": [1, 0], "further_charges_may_be_stable": true, "transition_levels": [{"charges": "+1/0", "above_valence_band_eV": 2.72, "below_conduction_band_eV": 0.02, "kind": "shallow donor"}]}, "structure": {"cell": {"a": 9.935}, "sites": [["In", "24d", 0.2864, 0, 0.25], ["Ga", "8a", 0, 0, 0], ["O", "48e", 0.0868, 0.1331, 0.6291]], "relaxed_in": "r²SCAN", "starting_structure": "an ordered model of a disordered alloy, made by putting other elements into a structure from the Materials Project or the Crystallography Open Database and relaxing it with the learned potential PET-OMat"}, "ground_state": {"method": "r²SCAN", "program": "our DFT code", "energy_above_hull_meV_per_atom": 39, "magnetic_order": "none"}, "notes_on_the_results": {"notes": ["VASP then ran HSE06 on two of the defect's structures and on the perfect cell, with the atoms held. Those are the states that were stable in r²SCAN or might become so, and the hybrid hasn't tested any other charge. The valence-band top is the perfect cell's highest level, moved by r²SCAN's step from its k-point to the true top, and the gap of 2.7 eV is HSE06's by our DFT code.", "As the Fermi level rises through the gap, the defect's charge goes from +1 to 0. (+1/0) is shallow: no deeper state of its electron was found, and a hydrogen-like model with a calculated band mass of 0.22 free-electron masses binds it by roughly 0.023 eV. No negative state was found to be stable in the gap.", "Counting from the valence-band top, the study from r²SCAN's energies, in the same gap, has (+1/0) shallow, about 0.023 eV from the conduction-band bottom by a hydrogen-like model.", "At a charge of +1, it has 6 O at 2.06 to 2.12 Å, where In had 6 O at 2.13 to 2.22 Å.", "In HSE06 some of the charge is in a band at a charge of 0, so that state is left out.", "These further numbers aren't settled. A state at a charge of 0 isn't counted, since some of the charge is in a band. If it is counted, then by HSE06's own states, at +1 and 0, (+1/0) lies 0.60 eV inside the conduction band. The energy of so spread an electron depends on the cell. At its one k-point, the perfect crystal's lowest empty level lies 0.96 eV above the conduction-band bottom, and the electron gains up to 0.13 eV by exchange with itself.", "A shallow level's depth isn't the hybrid's own, since the model takes its mass and permittivity from the study in r²SCAN. HSE06 often makes so wide a gap too narrow, by a few tenths of an eV or, in the widest, by over 2 eV, so levels may lie further from one edge or both than is given, and one just inside the true gap may be missed.", "The remaining notes are on the crystal's structure and ground state.", "Another structure of this formula, one from Alexandria in space group R-3, lies 19 meV per atom below the crystal."]}, "run_times": {"this_property": ["Our DFT code, r²SCAN single point (40 atoms, 3×3×3 k-mesh): 15 s on 4 vCPUs (Intel Xeon Platinum 8259CL).", "Our DFT code, HSE06 single point with band energies (40 atoms, 3×3×3 k-mesh, bands at 2 k-points): 2.5 min on 16 vCPUs (AMD EPYC).", "Our DFT code, r²SCAN single point with band energies (40 atoms, 32 k-points, bands at 4 k-points): 28 s on 4 vCPUs (AMD EPYC).", "Our DFT code, r²SCAN DFPT Γ-point phonons, permittivity and Born charges with their ground state (40 atoms, 32 k-points, 32-point k-mesh for the density and further k-points of its own for the field's response): 2.5 min on 16 vCPUs (AMD EPYC).", "pydefect, finite-size charge corrections, 8 runs: 2 to 3 s each on 4 vCPUs (AMD EPYC), summing to 18 s.", "Its runs, timed or not, include those on the perfect crystal, and the semilocal search for the defect's structures."]}}